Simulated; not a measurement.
{"formula": "GaSi64", "space_group": "P-43m", "property": "surface energy and work function", "of": {"face": "(1 0 0)", "terminations": ["8 Si, with 8 Si at 1.35 Å, 8 Si at 2.71 Å, 8 Si at 4.06 Å, 8 Si at 5.41 Å, 8 Si at 6.78 Å and GaSi8 at 8.17 Å beneath it as cut", "8 Si, with GaSi8 at 1.39 Å beneath it as cut"]}, "method": {"name": "r²SCAN on a slab", "program": "dft", "known_error": "In our r²SCAN tests, work functions were 0.2 eV too low on average and up to 0.7 (37 faces of 16 crystals), and five elements' mean surface energies within 21% of measurement; compounds' are untested."}, "notes": ["The surface stress is rough: in our test on one face of a metal, it went from 0.8 to 1.9 N/m with the mesh and the thickness.", "The cut breaks 13.4 Si–Si (2.35 to 2.43 Å) and 0.8 Ga–Si (2.78 Å) bonds per nm², for the two new faces together.", "The slab's two sides differ, so its energy and stress are their means, and any pair of numbers is in the order of the terminations.", "The slab is bare and stoichiometric. A learned potential (PET-OMat) chose its cut and starting positions, from which r²SCAN relaxed it, with its middle held. A reconstruction may have been missed, and no other thickness was tried."], "caution": "Some of these results are doubtful; see the notes after them.", "structure": {"cell": {"a": 10.92}, "sites": [["Ga", "1a", 0, 0, 0], ["Si", "4e", 0.1314, 0.1314, 0.1314], ["Si", "4e", 0.2556, 0.2556, 0.2556], ["Si", "4e", 0.625, 0.625, 0.625], ["Si", "4e", 0.7498, 0.7498, 0.7498], ["Si", "6f", 0.2545, 0, 0], ["Si", "6g", 0.2503, 0.5, 0.5], ["Si", "12h", 0.2504, 0.5, 0], ["Si", "12i", 0.1261, 0.1261, 0.6238], ["Si", "12i", 0.3763, 0.3763, 0.1246]], "relaxed_in": "r²SCAN", "starting_structure": "a calculated one from the Open Quantum Materials Database", "slab": {"atoms": 65, "thickness_A": 10.9, "surface_cell": {"a": 10.92, "b": 10.92, "gamma": 90.0}}}, "values": {"mean_surface_energy_J_per_m2": 1.35, "work_function_eV": [4.89, 4.8], "mean_tensile_surface_stress_averaged_over_directions_N_per_m": 0.8, "outer_atoms_move_out_from_slab_middle_A": [{"Si": {"least": -0.63, "greatest": 0.12}}, {"Si": {"least": -0.68, "greatest": 0.16}}]}, "ground_state": {"method": "r²SCAN", "program": "dft", "energy_above_hull_meV_per_atom": 48, "magnetic_order": "none"}, "notes_on_the_results": {"notes": ["Relaxing forms new Si–Si bonds of 2.28 Å in place of severed ones.", "It moves Ga atoms by up to 1.7 Å, so the values are of a face that has rearranged, and may no longer end as it was cut.", "Another cut of this face gives 1.35 J/m², as the mean of its two sides.", "The remaining notes are on the crystal's structure and ground state.", "The ground state's Fermi level lies about 0.2 eV above a gap of about 0.7 eV, with 1 electron between them for every 65 atoms."]}, "run_times": {"this_property": ["The learned potential PET-OMat, first guess at the structure, which DFT may not use (65 atoms): 7 s on 4 vCPUs (Intel Xeon).", "The learned potential PET-OMat, screening and relaxations of candidate slabs, 6 runs: from 9 s (at most 112 atoms) to 6.9 min (at most 200 atoms, 6 faces) on 16 vCPUs, summing to 13 min.", "r²SCAN relaxation in a fixed cell, 6 runs (cell with vacuum): from 82 s (130 atoms, 9 k-points, 8 steps) to 5.2 min (130 atoms, 12 k-points, 8 steps) on 16 vCPUs, summing to 18 min.", "r²SCAN single point, 5 runs (cell with vacuum): from 61 s (65 atoms, 25 k-points) to 4.0 min (130 atoms, 20 k-points) on 16 vCPUs (Intel Xeon), summing to 9.5 min.", "r²SCAN single point, 4 runs: from 5 s (65 atoms, 150 k-points) to 7 s (65 atoms, 180 k-points) on one H100 GPU, summing to 24 s.", "Together these used 11 vCPU-hours and 24 s of an H100.", "These runs were for 6 cuts of its faces together."]}}